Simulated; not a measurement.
{"subject": "Segregation of C as an interstitial to the Σ11 (113)[1-10] symmetric tilt boundary of CoSi2 (fluorite)", "series": ["Guests as interstitials at the Σ11 (113)[1-10] symmetric tilt boundary of CoSi2 (fluorite), in which the guest changes", "C as an interstitial at the grain boundaries of CoSi2 (fluorite), in which the boundary changes"], "method": "Plane-wave PAW r²SCAN, at a cutoff of 510 eV, with no spin–orbit coupling, zero-point energy or entropy. The periodic cell has 180 sites and one guest for every 0.94 nm² of the boundary, 8.4 Å from its images. Its size is fixed, and its second boundary, whose atoms are held, is 12.1 Å away. The learned potential PET-MAD proposed forms at the boundary from 66 starts. r²SCAN relaxed 10 of those forms, mostly the likeliest to be lowest. The perfect crystal, in a cell of 96 sites, was searched likewise. The potential also started the guest on the host's sites, with that atom pushed into a hole or onto the face, and in further holes. Forms that DFT found lower from those are included. Throughout, the perfect crystal included, the guest is an added atom. It may prefer another sort of site, which isn't compared here. A guest beside a vacancy wasn't tried, and a large one may lie lower there. Relaxations ran to 0.015 eV/Å, looser than the program's default, on 4 k-points with a Gaussian smearing of 0.25 eV. Each energy is a single point on 25 k-points, at a smearing of 0.15 eV, with a search for lower electronic states, extrapolated to no smearing. In those the program solves a few k-points and interpolates to the rest, which isn't its default, and the search's trials take a coarser mesh. The other cells' meshes are about as dense. The other methods are such single points on r²SCAN's lowest structures, scaled to their own volume of CoSi2: PBEsol (390 eV, lengths × 0.9993) and RPBE (390 eV, lengths × 1.0144). Neighbours are an element's atoms up to 1.25 times as far as its nearest. A Bader charge is left out where the program warned that the basins are ill-defined. A segregation energy is a form's energy less that of the guest's lowest form in the perfect crystal, so a negative one means that the boundary binds it. Whether the guest would dissolve or precipitate isn't tested.", "known_errors": "In our tests on 6 cases in conducting compounds, twice the area moved the lowest segregation energy by 0.03 eV on average (3% of the mean size, and at most 0.05 eV), and the change in the work of separation by 0.02 eV on average (2% of the mean size, and at most 0.03 eV). Harder searches on other potentials found a form over 0.05 eV lower, in the bulk or at the boundary, in 1 of 20 random cases, and on the faces in 1 of 20. The wider cells were of NiAl, RuAl and TiN, the searches were in those, ZrN and TaN, and neither had a silicide or an antisite. An added guest in a conducting compound has many forms. ", "lab_check": "Too few measurements could be compared to pass or fail our segregation energies in conducting compounds. Against the only one, a loosely measured free energy in NiAl, r²SCAN bound the guest too strongly, by 438% of the measured size.", "clean_boundary": {"method": "r²SCAN", "crystal": "fluorite", "sigma": 11, "disorientation_deg": 50.48, "energy_J_m2": 1.024, "excess_volume_A": 0.06, "work_of_separation_J_m2": 3.26, "roomiest_hole_radius_A": 2.29, "roomiest_hole_radius_in_the_bulk_A": 2.3, "repeat_in_coincidence_cells": 2, "found_by": "A search of 2,272 trials on interatomic potentials, ranked by the learned PET-MAD, varied the grains' slide, the boundary's number of atoms and its repeat, at the crystal's composition. r²SCAN relaxed the lowest candidates, and this is the lowest of those that ended soundly, or the simplest that ties with it."}, "in_the_perfect_crystal": [{"form": "on a site of Co, whose atom it has pushed into a hole", "r²SCAN": {"site_without_the_guest": {"neighbours": "8 Si at a mean 2.30 Å", "Voronoi_volume_A3": 10.6}, "guest_to_the_pushed_atom_A": 4.67, "guest_to_neighbours_A": {"Si": [2.11, 2.12, 2.13, 2.13, 2.23, 2.56, 2.57, 2.62]}, "guest_Voronoi_volume_A3": 10.4, "largest_move_of_the_host_but_for_the_pushed_atom_A": 0.26, "guest_Bader_charge_e": -2.26}}, {"form": "interstitial", "r²SCAN": {"nearest_site_of_the_clean_cell_A": 1.33, "guest_to_neighbours_A": {"Si": [1.74, 1.74], "Co": [1.81, 1.82]}, "guest_Voronoi_volume_A3": 10.2, "largest_move_of_the_host_A": 0.41, "guest_Bader_charge_e": -2.05, "above_the_lowest_eV": 0.9}}], "at_the_boundary": [{"form": "interstitial, on the plane", "such_places_per_nm2": 2.13, "r²SCAN": {"nearest_site_of_the_clean_cell_A": 1.7, "guest_to_neighbours_A": {"Si": [1.88, 1.9, 2.02], "Co": [2.09, 2.17]}, "guest_Voronoi_volume_A3": 10.6, "largest_move_of_the_host_A": 0.65, "guest_Bader_charge_e": -2.32, "segregation_energy_eV": -0.83}}, {"form": "interstitial, on the plane", "such_places_per_nm2": 2.13, "r²SCAN": {"nearest_site_of_the_clean_cell_A": 1.67, "guest_to_neighbours_A": {"Si": [1.83, 1.83], "Co": [1.94, 2.0, 2.01]}, "guest_Voronoi_volume_A3": 9.3, "largest_move_of_the_host_A": 0.23, "guest_Bader_charge_e": -2.02, "segregation_energy_eV": -0.57}}, {"form": "interstitial, 2.2 Å from the plane", "such_places_per_nm2": 2.13, "r²SCAN": {"nearest_site_of_the_clean_cell_A": 1.15, "guest_to_neighbours_A": {"Si": [1.83, 1.9, 1.95], "Co": [1.95, 2.02]}, "guest_Voronoi_volume_A3": 9.5, "largest_move_of_the_host_A": 0.71, "segregation_energy_eV": -0.56}}, {"form": "interstitial, 2.2 Å from the plane", "such_places_per_nm2": 2.13, "r²SCAN": {"nearest_site_of_the_clean_cell_A": 1.01, "guest_to_neighbours_A": {"Si": [1.85, 1.9, 1.96], "Co": [1.94, 2.02]}, "guest_Voronoi_volume_A3": 9.4, "largest_move_of_the_host_A": 0.87, "guest_Bader_charge_e": -2.25, "segregation_energy_eV": -0.4}}, {"form": "interstitial, 1.3 Å from the plane", "such_places_per_nm2": 2.13, "r²SCAN": {"nearest_site_of_the_clean_cell_A": 1.34, "guest_to_neighbours_A": {"Si": [1.86, 1.95, 1.95, 2.07], "Co": [1.88]}, "guest_Voronoi_volume_A3": 9.5, "largest_move_of_the_host_A": 0.55, "guest_Bader_charge_e": -2.55, "segregation_energy_eV": -0.27}}], "lowest_form": {"segregation_energy_eV": {"r²SCAN": -0.83, "PBEsol": -0.69, "RPBE": -0.92}, "agreement": "The methods agree on the sign. In r²SCAN, PBEsol and RPBE the boundary binds the guest. They span 0.23 eV, or 25% of the largest."}, "cohesion": {"method": "The cell is parted at the weakest cut that was found for the clean boundary (others may be as weak) by 13 Å of vacuum, with a dipole correction, and relaxed. The change in the work of separation is the guest's energy on the faces less that in its lowest form at the boundary (Rice and Wang's measure), so a positive one strengthens it and a negative one embrittles it. This is ideal brittle parting, with no plasticity, and it matters only as far as the guest gathers there. r²SCAN relaxed 7 of the potential's forms on the faces.", "lab_check": "Too few measurements could be compared to pass or fail our changes to cohesion in conducting compounds. r²SCAN had the right sign for 0 of 2 guests that mechanical tests find to strengthen NiAl's boundaries, or for 2 of 2 with the guest left where the cut finds it. No other compound was checked.", "doubts": ["Some of these results are doubtful; see the notes after them."], "with_the_guest_in_its_lowest_form_on_or_just_under_either_face": {"form": "added, 0.8 Å beneath the outermost plane of a face that ends in Co and Si, though open to the vacuum, on a site of Co, whose atom it has pushed out", "r²SCAN": {"site_without_the_guest": {"neighbours": "5 Si at a mean 2.28 Å"}, "guest_to_the_pushed_atom_A": 4.08, "guest_off_that_site_A": 0.59, "guest_to_neighbours_A": {"Si": [1.89, 1.94, 1.95, 1.97]}, "largest_move_of_the_host_but_for_the_pushed_atom_A": 0.55, "guest_Bader_charge_e": -2.67, "change_in_work_function_eV": -0.22, "segregation_energy_eV": -2.26}, "change_in_work_of_separation_eV_per_guest": {"r²SCAN": -1.43, "PBEsol": -1.41, "RPBE": -1.2}, "at_this_coverage": {"r²SCAN": {"J_m2": -0.24, "percent_of_the_clean_work": -7.5}}, "agreement": "The methods agree on the sign. In r²SCAN, PBEsol and RPBE it lowers the work of separation of the boundary. They span 0.23 eV, or 16% of the largest."}, "with_the_guest_left_where_that_cut_finds_it": {"form": "added, 0.3 Å beneath the outermost plane of a face that ends in Co and Si, though open to the vacuum", "r²SCAN": {"guest_to_neighbours_A": {"Si": [1.89, 1.93, 1.95], "Co": [1.91]}, "largest_move_of_the_host_A": 0.9, "guest_Bader_charge_e": -2.15, "change_in_work_function_eV": -0.03, "segregation_energy_eV": -0.48}, "change_in_work_of_separation_eV_per_guest": {"r²SCAN": 0.35, "PBEsol": 0.38, "RPBE": 0.35}, "at_this_coverage": {"r²SCAN": {"J_m2": 0.06, "percent_of_the_clean_work": 1.8}}, "agreement": "The methods agree on the sign. In r²SCAN, PBEsol and RPBE it raises the work of this parting, which isn't the easiest. They span 0.03 eV, or 8% of the largest."}, "notes_on_the_results": {"doubts": ["In a form that counts on the faces, the pushed Co atom lies 4.1 Å from the guest. So they're nearly two separate defects, which may gain more by parting further than was allowed.", "In r²SCAN, on the faces, the cell without the guest is magnetic, which may be an artefact.", "So its faces are metastable, and the value of a guest that disturbs them is unsure by up to about 0.6 eV."]}}, "structure": {"about": "The lowest form at the boundary, relaxed in r²SCAN, in Å, from the guest outwards. The boundary is normal to z.", "cell": [[9.397, 6.233, 0.0], [-5.638, 6.233, 0.0], [0.0, 0.0, 24.167]], "atoms": "C 0.00 0.00 0.00; Si -0.17 0.96 1.60; Si -0.14 1.07 -1.56; Si 1.27 -1.57 0.04; Co 1.97 0.72 -0.07; Co -2.12 0.44 0.02; Si -2.21 -1.91 0.09; Si 1.72 -0.48 -2.50; Si 1.79 -0.63 2.46; Si -2.01 -0.52 -2.46; Si -2.06 -0.66 2.40; Si 1.76 2.70 1.16; Si -2.06 2.62 1.17; Si 1.75 2.88 -1.10; Co -0.14 -0.07 3.55; Co -0.15 0.09 -3.56; Si -2.06 2.72 -1.07; Si -0.19 -3.41 -1.11; Si -0.16 -3.56 1.14; Co 1.71 -2.71 -2.03; Co -0.16 3.25 2.08; Co 1.70 -2.85 2.07; Co -0.19 3.39 -2.03; Si -0.18 -2.20 -3.31; Co 3.61 -1.10 -1.28; Co -2.08 -2.81 -2.04; Si 3.61 1.01 1.55; Si -0.18 -2.34 3.34; Si 3.60 1.21 -1.59; Co -2.05 -2.95 2.08; Co -3.91 -1.06 -1.28; Si -3.92 1.02 1.52; Si -0.25 4.36 0.08; Si -3.93 1.21 -1.55; Si -0.15 2.19 4.13; Si -0.16 2.34 -4.12; Co 3.64 0.08 -3.57; Co 3.66 -0.05 3.56; Si 1.74 0.51 4.81; Si 1.74 0.65 -4.82; Si -2.03 0.50 4.81; Si -2.05 0.65 -4.82; Co -3.92 -0.04 3.54; Co -3.94 0.10 -3.56; Co 3.62 3.37 2.11; Si -3.93 -3.54 -1.09; Si 1.71 3.90 3.33; Si 3.61 -2.24 -3.36; Si 3.61 -2.33 3.32; Co 5.44 0.48 0.02; Co 3.64 3.51 -2.06; Si -3.93 -3.63 1.18; Si 1.71 4.03 -3.31; Si -3.92 -2.23 -3.38; Si -3.90 -2.32 3.35; Si -0.16 -1.04 -5.62; Si -0.16 -1.18 5.62; Si -2.05 -5.18 -1.44; Co -5.74 0.58 -0.04; Si -2.03 -5.29 1.43; Si 3.61 2.21 4.10; Si 3.61 2.34 -4.10; Si -5.70 -1.83 0.08; Si 5.49 -0.66 2.33; Si -2.05 -3.91 -4.09; Si 5.55 -0.51 -2.35; Si -3.92 2.22 4.07; Si -2.04 -4.05 4.10; Si -3.92 2.35 -4.08; Co 1.73 2.76 5.31; Co -0.17 -3.33 -5.28; Si -5.79 -0.59 2.34; Co 1.72 2.90 -5.29; Co -2.04 2.76 5.30; Si -5.87 -0.45 -2.37; Co -0.16 -3.48 5.31; Co -2.05 2.89 -5.32; Si 3.61 -1.04 -5.63; Si 3.62 -1.18 5.62; Si -3.92 -1.03 -5.63; Si -3.91 -1.17 5.61; Co 1.72 -0.46 -6.80; Co 1.73 -0.60 6.79; Co -2.04 -0.47 -6.80; Co -2.03 -0.61 6.82; Si 1.71 -2.77 -6.49; Si -0.15 3.33 6.49; Si 1.72 -2.91 6.48; Si 5.49 0.65 -4.82; Si 5.51 0.51 4.82; Si -2.03 -2.77 -6.51; Si -0.15 3.46 -6.50; Si -2.03 -2.91 6.50; Co -3.91 -3.34 -5.33; Co -3.90 -3.47 5.31; Si -5.80 0.51 4.78; Si -5.80 0.65 -4.80; Si 1.74 1.65 7.30; Si 1.72 1.80 -7.31; Si 1.72 5.07 5.60; Si -2.04 1.65 7.29; Si -2.03 1.79 -7.32; Si 1.72 5.20 -5.61; Si -0.16 0.11 -8.00; Si -0.15 -0.04 8.01; Si 3.61 3.33 6.48; Co 7.36 -0.06 3.50; Co 7.35 0.09 -3.54; Si 3.60 3.47 -6.50; Si -0.16 -4.43 -7.30; Si -0.15 -4.58 7.30; Co 5.49 -0.47 -6.80; Si 3.60 0.10 -8.00; Si 3.61 -0.04 8.01; Co 5.49 -0.61 6.82; Co -0.15 2.20 8.55; Co -0.15 2.35 -8.59; Si -3.92 0.10 -8.00; Si -3.92 -0.04 8.00; Co -5.79 -0.59 6.78; Co -5.80 -0.46 -6.79; Si 1.72 -1.71 8.73; Si 1.71 -1.61 -8.76; Si -2.03 -1.61 -8.77; Si -2.03 -1.75 8.79; Si 5.48 1.65 7.30; Si 5.49 1.79 -7.33; Co 3.61 2.21 8.55; Co 3.60 2.35 -8.56; Co -2.03 -3.89 -8.60; Co -3.91 2.21 8.55; Co -2.03 -4.04 8.56; Co -3.92 2.35 -8.56; Si -0.15 4.48 8.79; Si -0.15 4.63 -8.77; Co -0.15 -0.99 -10.01; Co -0.13 -1.13 10.06; Si 1.64 2.78 9.75; Si -1.96 2.76 9.73; Si -0.16 -3.30 -9.76; Si 1.72 2.94 -9.76; Si -0.23 -3.45 9.74; Si -2.03 2.90 -9.76; Si -5.80 -1.71 8.72; Si -5.81 -1.60 -8.76; Co 3.59 -1.05 -9.99; Si -0.17 1.23 10.65; Co 3.58 -1.19 10.04; Si -0.17 1.35 -10.66; Co -3.92 -1.05 -9.99; Co -3.94 -1.19 10.04; Si 7.36 0.11 -8.00; Si 7.37 -0.04 8.01; Si -3.84 -3.47 9.73; Si -3.91 -3.33 -9.76; Si 1.74 -0.31 -10.91; Si -2.05 -0.38 -10.94; Si 1.72 -0.40 11.00; Si 3.63 1.09 10.53; Si -2.04 -0.57 11.00; Si 3.61 1.29 -10.55; Si -3.89 1.09 10.53; Co 1.72 -2.87 10.81; Si -3.90 1.29 -10.55; Co 1.75 5.10 10.06; Co 1.73 5.25 -10.01; Co 3.60 3.37 10.81; Si -2.04 -4.89 -10.66; Si -2.05 -5.00 10.65; Si -0.03 -2.07 -12.01; Si 5.47 -0.38 -10.94; Si 5.48 -0.57 11.00; Co 1.79 1.79 -12.07; Si -5.78 -0.31 -10.91; Co -2.11 1.73 12.05; Si -5.79 -0.40 11.00; Si 3.48 -2.10 -12.00; Si -4.04 -2.10 -12.00; Si 1.85 4.16 -12.01; Co -0.09 -4.44 -12.07; Co 5.41 1.73 12.05"}, "notes_on_the_results": {"doubts": ["In a form that counts in the perfect crystal, the pushed Co atom lies 4.7 Å from the guest. So they're nearly two separate defects, which in our tests of CoSi2 gained nothing by parting further."]}, "run_times": ["relaxations with the learned potential PET-MAD, which propose the guest's sites, 4 runs (96 to 180 atoms): 152 to 718 s each on 16 vCPUs (AMD EPYC).", "r²SCAN relaxation, 25 runs (96 to 181 atoms): 70 to 655 s each on 8 vCPUs (AMD EPYC).", "r²SCAN single point, with a search for lower electronic states, in the DFT code, 3 runs (96 to 97 atoms): 339 to 477 s each on 8 vCPUs (AMD EPYC).", "PBEsol stresses of the perfect crystal, for its lattice, in the DFT code (3 atoms): 6 s on 16 vCPUs (AMD EPYC).", "PBEsol single point, with a search for lower electronic states, in the DFT code, 2 runs (96 to 97 atoms): 151 to 176 s each on 8 vCPUs (AMD EPYC).", "RPBE stresses of the perfect crystal, for its lattice, in the DFT code (3 atoms): 6 s on 16 vCPUs (AMD EPYC).", "RPBE single point, with a search for lower electronic states, in the DFT code, 2 runs (96 to 97 atoms): 135 to 163 s each on 8 vCPUs (AMD EPYC).", "r²SCAN single point, with a search for lower electronic states, in the DFT code, 7 runs (180 to 181 atoms): 57 to 111 s each on one H200.", "r²SCAN single point, with a search for lower electronic states, in the DFT code, 4 runs (181 atoms): 77 to 103 s each on one H100.", "PBEsol single point, with a search for lower electronic states, in the DFT code, 4 runs (180 to 181 atoms): 21 to 40 s each on one H200.", "RPBE single point, with a search for lower electronic states, in the DFT code, 3 runs (180 to 181 atoms): 27 to 43 s each on one H100.", "RPBE single point, with a search for lower electronic states, in the DFT code, 2 runs (180 to 181 atoms): 23 to 41 s each on one H200.", "r²SCAN relaxation, 9 runs (180 to 181 atoms): 25 to 72 s each on one H100.", "r²SCAN relaxation, 6 runs (180 to 181 atoms): 16 to 57 s each on one H200.", "PBEsol single point, with a search for lower electronic states, in the DFT code (181 atoms): 37 s on one H100."]}